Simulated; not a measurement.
{"formula": "Sb4As2Se3", "space_group": "C2/m", "property": "surface energy and work function", "of": {"face": "(1 0 1)", "termination": "Sb4As2Se3, with Sb4As2Se3 at 2.91 Å beneath it as cut"}, "method": {"name": "r²SCAN+rVV10 on a slab", "program": "dft", "known_error": "In our r²SCAN tests, work functions were 0.2 eV too low on average and up to 0.7 (37 faces of 16 crystals), and five elements' mean surface energies within 21% of measurement; compounds' are untested."}, "notes": ["The surface stress is rough: in our test on one face of a metal, it went from 0.8 to 1.9 N/m with the mesh and the thickness.", "The cut breaks 4.7 Sb–As (2.88 to 2.93 Å) and 4.7 Sb–Se (2.95 to 2.97 Å) bonds per nm², for the two new faces together.", "The slab is bare and stoichiometric. A learned potential (PET-OMat) chose its cut and starting positions, from which r²SCAN+rVV10 relaxed it, with its middle held. A reconstruction may have been missed, and no other thickness was tried.", "The values leave out spin–orbit coupling."], "caution": "Some of these results are doubtful; see the notes after them.", "values": {"surface_energy_J_per_m2": 0.32, "work_function_eV": null, "tensile_surface_stress_averaged_over_directions_N_per_m": -0.3, "outer_atoms_move_out_from_slab_middle_A": {"Se": {"least": -0.31, "greatest": -0.16}, "As": -0.17, "Sb": {"least": -0.19, "greatest": -0.09}}}, "structure": {"cell": {"a": 14.017, "b": 3.977, "c": 10.52, "beta": 121.88}, "sites": [["Sb", "4i", 0.184, 0, 0.32], ["Sb", "4i", 0.3969, 0, 0.1053], ["As", "4i", 0.4042, 0, 0.5988], ["Se", "2a", 0, 0, 0], ["Se", "4i", 0.1896, 0, 0.8053]], "relaxed_in": "r²SCAN+rVV10", "starting_structure": "a calculated one from the Alexandria database", "slab": {"atoms": 36, "thickness_A": 11.6, "surface_cell": {"a": 3.98, "b": 21.51, "gamma": 90.0}}}, "ground_state": {"method": "r²SCAN+rVV10", "program": "dft", "energy_above_hull_meV_per_atom": 76, "magnetic_order": "none"}, "notes_on_the_results": {"notes": ["The crystal has next to no gap, but the slab has one of 0.28 eV, and its Fermi level is taken at the middle of that. So its levels are unreliable, and aren't given as values.", "The atoms of so soft a crystal can stay where the learned potential left them, with forces under the limit, so the outer atoms' moves are unsure.", "Another cut of this face gives 0.41 J/m².", "The remaining notes are on the crystal's structure and ground state.", "The crystal's relaxation moved far from the starting structure.", "The ground state's bands, in r²SCAN+rVV10, touch or overlap only slightly, and that functional can close a real gap."]}, "run_times": {"this_property": ["The learned potential PET-OMat, first guess at the structure, which DFT may not use (9 atoms): 14 s on 4 vCPUs (AMD EPYC).", "The learned potential PET-OMat, screening and relaxations of candidate slabs, 3 runs (at most 112 atoms): from 28 s (1 face) to 4.8 min (17 faces) on 16 vCPUs, summing to 6.7 min.", "r²SCAN+rVV10 relaxation in a fixed cell, 4 runs (cell with vacuum): from 46 s (36 atoms, 20 k-points, 8 steps) to 2.7 min (54 atoms, 15 k-points, 9 steps) on 16 vCPUs, summing to 6.7 min.", "r²SCAN+rVV10 single point, 6 runs: from 47 s (18 atoms, 112 k-points, cell with vacuum) to 2.1 min (54 atoms, 35 k-points, cell with vacuum) on 16 vCPUs, summing to 7.7 min.", "r²SCAN+rVV10 single point (9 atoms, 896 k-points): 4 s on one H100 GPU.", "r²SCAN+rVV10 single point with band energies, 2 runs (cell with vacuum): 86 s (36 atoms, 42 k-points, bands at 15 k-points) and 2.9 min (54 atoms, 35 k-points, bands at 17 k-points) on 16 vCPUs.", "Together these used 6.8 vCPU-hours and 4 s of an H100.", "These runs were for 4 cuts of its faces together."]}}